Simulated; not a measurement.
{"material": "amorphous Hf₄₈Y₂₅La₁₈Al₉ oxide", "family": "amorphous high-κ oxides", "design": {"base": "Hf", "second": "La", "second_percent": 18, "third": "Y", "third_percent": 25, "fourth": "Al", "fourth_percent": 9, "nitrogen": 0}, "nominal_atomic_percent": {"Al": 3.28, "Hf": 17.52, "La": 6.57, "O": 63.5, "Y": 9.12}, "method": "One cell of this glass, which learned potentials quenched from the melt and DFT then relaxed. One cell's values scatter about the glass's. Springs kept the hot anions from pairing. So fast a quench leaves more disorder than a real glass has, and the composition may really crystallise or unmix. VASP then calculated the cells in r²SCAN+rVV10 at one k-point, without spin. A learned potential proposes how the ions follow a strain or a field, and directions in which it slides are pinned. That can leave one cell's modulus a fifth too high. The moduli are Voigt's averages, an upper bound. Neighbours are counted within 1.32 times the cation's usual distance to its three nearest anions, and their means are over the cations. The mean bond length averages each kind of bond's median. The formation energy is from the elements' crystals and molecules, with no correction. The electrons' responses are plain r²SCAN's. The spectrum is of independent electrons on a finer mesh, with the empty bands raised by HSE06's shift. Tauc's line is fitted where α is 30,000 to 200,000 per cm, and no gap is given where it ends well below the cells' lowest transitions. The index is at 633 nm, from ε∞ in a finite field, with that spectrum's dispersion.", "check_against_measurements": {"summary": "Against measurements on dense films and bulk glasses of oxides and oxynitrides, this method's mean error, and its root-mean-square error in a change, were: density 1% low and 5% (45 cases); Young's modulus 18% low and 21% (29 cases); index 1% high and 3% (34 cases); dielectric constant κ 3% low and 37% (76 cases); Tauc gap 13% low and 23% (31 cases, and 1 with no value). Over amorphous materials of all sorts, they were 1% high and 2% for 50 bond lengths, and 1% high and 13% for 53 coordination numbers. No formation energy or thermal conductivity was compared.", "properties": {"density": {"bar": "met", "least_change_taken_as_resolved": "12%"}, "Young's modulus": {"bar": "missed, with an error in a change of 21% (23% among films), against a bar of 11% and 64% for predicting no change", "least_change_taken_as_resolved": "26%"}, "refractive index": {"bar": "missed, with an error in a change of 4.1% among films, against a bar of 3.5% and 19% for predicting no change", "least_change_taken_as_resolved": "7%"}, "dielectric constant κ": {"bar": "missed, with an error in a change of 37% (45% among films), against a bar of 15% and 90% for predicting no change", "least_change_taken_as_resolved": "57%"}, "Tauc gap": {"bar": "missed, with an error in a change of 23%, against a bar of 9% and 39% for predicting no change", "least_change_taken_as_resolved": "26%"}, "mean bond length": {"bar": "missed, with an error in a change of 2.7% among films, against a bar of 2% and 22% for predicting no change", "least_change_taken_as_resolved": "4%"}, "mean coordination number": {"bar": "missed, with an error in a change of 13% (15% among films), against a bar of 10% and 69% for predicting no change", "least_change_taken_as_resolved": "17%"}}}, "atoms_in_the_cell": {"Al": 3, "Hf": 18, "La": 6, "O": 63, "Y": 9}, "density_g_per_cm3": 7.564, "youngs_modulus_gpa": 114.518, "mean_coordination": 6.417, "mean_bond_length_angstrom": 2.228, "formation_energy_ev_per_atom": -3.746, "static_dielectric_constant": 20.366, "refractive_index": 2.045, "tauc_gap_ev": 5.395, "bulk_modulus_gpa": 95.358, "shear_modulus_gpa": 44.051, "electronic_dielectric_constant": 4.067, "hse06_gap_between_levels_at_gamma_ev": 5.243, "failures": [], "structure_from_the_learned_potential": {"cubic_cell_side_angstrom": 10.947, "positions_angstrom": {"Al": [[4.735, 0.147, 9.445], [9.28, 4.988, 9.679], [5.751, 1.229, 6.996]], "Hf": [[3.081, 2.896, 6.508], [0.929, 0.026, 6.605], [0.161, 8.023, 10.47], [7.016, 2.066, 9.63], [6.003, 10.323, 1.557], [10.134, 2.353, 0.162], [2.526, 5.221, 1.276], [1.364, 5.255, 4.73], [8.823, 7.11, 7.286], [0.468, 8.8, 3.81], [7.793, 7.742, 0.133], [7.486, 2.043, 2.431], [1.288, 10.93, 9.741], [4.144, 0.046, 4.789], [4.527, 5.796, 5.765], [8.154, 4.552, 4.54], [4.077, 8.013, 3.333], [6.677, 4.405, 7.547]], "La": [[3.774, 7.765, 10.363], [6.287, 4.828, 0.782], [8.351, 10.916, 5.1], [5.724, 8.785, 7.151], [0.096, 2.419, 3.489], [10.164, 2.969, 7.314]], "O": [[5.691, 3.652, 9.677], [4.262, 9.389, 1.16], [0.611, 9.152, 5.747], [5.601, 1.271, 2.43], [10.063, 5.885, 8.375], [8.361, 9.128, 6.971], [1.514, 7.414, 9.034], [6.989, 2.377, 7.418], [3.809, 6.631, 1.811], [8.557, 4.284, 6.509], [1.134, 3.34, 5.683], [9.358, 9.14, 3.821], [8.064, 5.851, 2.889], [4.589, 9.396, 9.053], [9.459, 1.391, 1.829], [6.584, 0.16, 8.463], [6.46, 3.742, 2.982], [7.64, 10.899, 2.814], [3.157, 0.617, 10.308], [1.817, 4.272, 2.885], [7.648, 9.832, 0.045], [8.07, 3.955, 9.044], [5.749, 0.82, 10.784], [8.713, 6.651, 5.388], [4.406, 1.456, 8.174], [0.421, 10.44, 2.603], [8.926, 1.417, 9.645], [6.866, 8.34, 1.885], [2.133, 3.222, 8.262], [3.728, 9.44, 5.939], [3.384, 4.277, 4.953], [10.327, 1.002, 5.682], [9.093, 8.049, 9.411], [6.345, 4.907, 5.506], [2.468, 0.971, 5.947], [3.005, 6.799, 4.678], [2.476, 9.181, 3.375], [0.882, 6.309, 0.536], [10.449, 10.051, 10.353], [9.759, 7.977, 1.164], [10.46, 3.734, 1.532], [1.783, 9.886, 8.083], [6.068, 10.833, 5.844], [5.16, 9.771, 3.493], [4.584, 4.262, 7.253], [7.056, 6.491, 7.767], [0.562, 6.849, 3.519], [3.984, 3.72, 1.2], [8.477, 2.476, 4.172], [2.958, 5.104, 10.23], [0.897, 1.38, 0.317], [7.661, 2.851, 0.568], [0.179, 0.913, 8.259], [4.753, 1.939, 5.516], [4.174, 7.011, 7.337], [5.544, 7.346, 4.689], [3.04, 1.122, 3.316], [10.649, 3.832, 9.732], [6.07, 6.917, 10.574], [8.642, 5.791, 0.141], [10.286, 4.582, 4.172], [1.368, 5.932, 6.625], [1.734, 9.219, 0.047]], "Y": [[10.135, 5.784, 2.065], [2.248, 7.989, 6.913], [4.326, 2.93, 3.245], [9.404, 10.157, 1.658], [1.307, 5.249, 8.766], [2.455, 10.723, 1.679], [8.648, 10.236, 9.014], [3.653, 2.949, 9.893], [7.593, 7.706, 3.838]]}}, "structure_relaxed_by_dft": {"cubic_cell_side_angstrom": 10.922, "positions_angstrom": {"Al": [[4.727, 0.147, 9.414], [9.266, 4.981, 9.665], [5.751, 1.238, 6.968]], "Hf": [[3.07, 2.88, 6.505], [0.924, 0.005, 6.586], [0.158, 7.999, 10.443], [7.004, 2.065, 9.611], [5.986, 10.294, 1.544], [10.107, 2.359, 0.174], [2.504, 5.185, 1.271], [1.356, 5.239, 4.721], [8.821, 7.091, 7.254], [0.468, 8.782, 3.791], [7.783, 7.729, 0.123], [7.449, 2.045, 2.433], [1.281, 10.902, 9.718], [4.141, 0.049, 4.765], [4.514, 5.778, 5.759], [8.137, 4.55, 4.54], [4.065, 7.993, 3.317], [6.654, 4.406, 7.552]], "La": [[3.759, 7.722, 10.326], [6.26, 4.83, 0.797], [8.334, 10.904, 5.073], [5.724, 8.764, 7.138], [0.134, 2.389, 3.482], [10.119, 2.94, 7.314]], "O": [[5.691, 3.66, 9.635], [4.251, 9.331, 1.18], [0.614, 9.11, 5.733], [5.556, 1.26, 2.442], [10.048, 5.898, 8.383], [8.343, 9.101, 6.933], [1.508, 7.408, 9.008], [6.998, 2.379, 7.394], [3.796, 6.581, 1.811], [8.553, 4.316, 6.514], [1.121, 3.322, 5.672], [9.343, 9.126, 3.801], [8.017, 5.836, 2.879], [4.579, 9.371, 9.034], [9.432, 1.402, 1.845], [6.563, 0.167, 8.442], [6.417, 3.737, 2.975], [7.611, 10.874, 2.785], [3.155, 0.616, 10.283], [1.855, 4.223, 2.899], [7.633, 9.818, 0.036], [8.068, 3.942, 9.024], [5.733, 0.818, 10.765], [8.696, 6.631, 5.349], [4.404, 1.461, 8.145], [0.423, 10.438, 2.598], [8.909, 1.424, 9.633], [6.857, 8.316, 1.869], [2.106, 3.189, 8.255], [3.731, 9.413, 5.91], [3.367, 4.268, 4.962], [10.309, 0.992, 5.654], [9.076, 8.042, 9.375], [6.327, 4.88, 5.504], [2.467, 0.955, 5.942], [2.995, 6.785, 4.671], [2.474, 9.177, 3.383], [0.879, 6.29, 0.525], [10.422, 10.029, 10.344], [9.737, 7.955, 1.158], [10.472, 3.741, 1.531], [1.806, 9.872, 8.068], [6.063, 10.815, 5.817], [5.164, 9.735, 3.487], [4.561, 4.252, 7.257], [7.045, 6.493, 7.731], [0.578, 6.833, 3.495], [3.969, 3.695, 1.171], [8.446, 2.476, 4.174], [2.962, 5.106, 10.2], [0.894, 1.377, 0.327], [7.642, 2.848, 0.572], [0.116, 0.853, 8.235], [4.747, 1.946, 5.507], [4.168, 6.987, 7.34], [5.528, 7.316, 4.674], [2.993, 1.137, 3.321], [10.631, 3.824, 9.716], [6.052, 6.906, 10.548], [8.617, 5.778, 0.146], [10.267, 4.581, 4.154], [1.369, 5.916, 6.612], [1.724, 9.201, 0.05]], "Y": [[10.097, 5.78, 2.069], [2.26, 7.974, 6.896], [4.279, 2.938, 3.238], [9.391, 10.141, 1.64], [1.306, 5.237, 8.748], [2.452, 10.714, 1.669], [8.652, 10.231, 8.979], [3.649, 2.947, 9.871], [7.563, 7.704, 3.826]]}}, "run_times": ["melt and quench on the learned potential PET-MAD-S 1.6, 6 runs (96 to 104 atoms): 8,599 to 12,094 s each on 4 vCPUs (AMD EPYC).", "r²SCAN+rVV10 relaxation in VASP, 6 runs (96 to 104 atoms): 368 to 1,768 s each on 16 vCPUs (AMD EPYC, Intel Xeon).", "r²SCAN response to a field in VASP, 4 runs (96 to 104 atoms): 1,488 to 1,827 s each on 16 vCPUs (Intel Xeon).", "r²SCAN+rVV10 force constants in VASP, 4 runs (96 to 104 atoms): 709 to 1,317 s each on 16 vCPUs (AMD EPYC, Intel Xeon).", "r²SCAN+rVV10 elastic constants in VASP, 6 runs (96 to 104 atoms): 1,136 to 2,473 s each on 16 vCPUs (AMD EPYC, Intel Xeon).", "HSE06 levels in VASP, 4 runs (96 to 104 atoms): 288 to 419 s each on 16 vCPUs (AMD EPYC, Intel Xeon).", "r²SCAN optical spectrum in VASP, 4 runs (96 to 104 atoms): 702 to 1,317 s each on 16 vCPUs (AMD EPYC, Intel Xeon)."]}